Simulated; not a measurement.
{"material": "amorphous SiO₂/largely crystalline HfO₂ with an oxide layer of 50% B and 50% Mg", "family": "dipole layers between amorphous silica and largely crystalline hafnia", "design": {"dopant": "Mg", "codopant": "B", "share": 50}, "added_cations_1e14_per_cm2": {"B": 3.63, "Mg": 3.63}, "method": "Learned potentials made this structure. NEP89 quenched the two films, and PET-MAD relaxed them, and then, with every mass set to 25 u, melted the middle of the stack at 5000 K, held it at 3200 K for 4.5 ps, cooled it to 1400 K in 9 ps and then to 100 K, and relaxed it. r²SCAN at 500 eV (PAW, Γ point, dipole correction) then relaxed it for up to 12 steps, towards 0.12 eV/Å. Atoms tagged 0 stayed where the potentials put them, and those tagged 2 moved as one body. The undoped stacks' and crystalline oxides' values were calculated beforehand in the DFT code, with the same PAW files. A threshold shift is the vacuum step of a blank, which is the same stack with a layer of HfO₂, less this stack's.", "check_against_measurements": "This method missed its check: for six elements, differences between mean shifts were 0.32 V off, where 0.25 was allowed and predicting no change gives 0.44. That supports a large change's direction, and not its size. The other quantities are unchecked.", "limits": "There is no silicon channel, gate metal or fixed charge, and the layer was put at the interface by hand. The potentials have no explicit long-range electrostatics. PET-MAD's energies favour large dipoles more than r²SCAN's do, so it probably exaggerates differences between layers. The slab's free faces can set its gap. The melt's height is fixed by an assumed volume for each oxide, which the added thickness mostly repeats.", "note": "This is one small glass. Its step scatters from glass to glass by 0.6 to 1.2 V, depending on the layer, so only the mean of many is a prediction. A state's shares are as the DFT code divides it among the atoms, and another division would give other shares.", "zero_of_the_shifts": "The blank only adds HfO₂ to HfO₂, which should shift nothing, yet its vacuum step lies 0.26 ± 0.05 V from that of the stack with no layer, for an unknown cause. So the zero of these shifts is unsure by about that much, and those from the blank were mostly more negative than the measured ones. This layer's mean shift is negative from the blank and positive from the stack with no layer, so the calculation doesn't show which way it moves a threshold.", "threshold_shift_of_all_cells_V": {"mean": -0.23, "standard_error": 0.079, "cells": 127, "mean_from_the_stack_with_no_layer": 0.039}, "r2SCAN": {"vacuum_step_hafnia_less_silica_eV": -1.518, "slab_gap_eV": 3.844, "highest_filled_state_shares": {"O": 0.94, "Si": 0.03, "Hf": 0.0, "B": 0.0, "Mg": 0.02}, "lowest_empty_state_shares": {"O": 0.4, "Si": 0.0, "Hf": 0.59, "B": 0.0, "Mg": 0.0}, "threshold_shift_V": -0.1, "largest_force_left_eV_per_angstrom": 0.066, "dopants": {"B": {"effective_coordination_number": 2.95, "oxygen_bond_angstrom": 1.369, "share_of_its_oxygens_on_Si": 0.33, "share_of_its_oxygens_on_Hf": 0.67}, "Mg": {"effective_coordination_number": 3.46, "oxygen_bond_angstrom": 1.997, "share_of_its_oxygens_on_Si": 0.62, "share_of_its_oxygens_on_Hf": 0.46}}, "Si_O_Si_bridges": 42, "oxygens_on_one_Si": 12, "O_O_bonds": 0}, "structure_from_the_learned_potentials": {"cell_angstrom": [10.5, 10.5, 28.0], "elements": "O O O O Si O Si O O O O O Si O O Si Si Si O Si Si O O O Si O Si O O Si O O O Si O O O O O Si Si O O Si O O O O O Si Si O O O O O O Si Si O Si O O O Si Si O O Si O O Si O O Hf Hf O O O O O O O O O Hf Hf O Hf O Hf Hf Hf Hf O O Hf O Hf O O O O O O O O Hf Hf O Hf Hf Hf O O O Hf O O O O O O Hf O Hf O O O O O O Hf Hf O O O Hf O O O O Hf Hf O O B O B O B O B Mg O O Mg Mg Mg O O O", "tags": "101100001101111010111001000011101101111100010001011101000000111001010010112112121122211212111222212212111212222211222221211211111212212111122212111111111111111111", "positions_angstrom": [[5.425, 7.254, 9.841], [8.443, 6.073, 7.644], [5.953, 3.961, 12.584], [10.18, 5.2, 15.082], [9.724, 2.888, 8.125], [2.887, 0.908, 7.829], [4.263, 3.494, 6.797], [10.034, 6.24, 5.634], [3.834, 10.39, 10.045], [10.278, 10.31, 12.204], [4.219, 4.968, 6.13], [9.25, 6.504, 10.092], [2.869, 1.083, 9.52], [4.502, 4.92, 10.171], [7.991, 3.757, 14.231], [7.697, 0.242, 5.655], [1.004, 10.116, 11.184], [8.454, 5.959, 6.01], [4.468, 0.785, 12.588], [7.609, 4.138, 12.736], [2.805, 5.278, 14.382], [3.634, 6.554, 7.992], [2.22, 6.694, 5.828], [0.709, 8.999, 10.024], [1.938, 1.7, 6.743], [7.77, 4.581, 5.42], [6.352, 8.117, 5.914], [4.83, 7.526, 5.77], [7.581, 4.525, 9.579], [3.94, 10.062, 11.646], [6.014, 2.569, 9.97], [3.028, 2.708, 6.041], [8.921, 8.862, 8.781], [8.832, 5.419, 9.034], [8.655, 2.882, 6.937], [8.796, 2.159, 9.324], [5.104, 3.743, 17.255], [5.954, 1.722, 14.416], [1.399, 0.903, 10.249], [7.598, 2.991, 10.069], [7.491, 9.409, 8.298], [9.236, 10.458, 5.211], [0.541, 7.594, 7.728], [9.598, 10.372, 13.727], [6.641, 9.567, 5.182], [3.904, 3.24, 8.389], [10.012, 4.357, 8.76], [6.672, 9.614, 9.702], [6.643, 8.289, 7.497], [4.005, 6.448, 9.624], [4.552, 3.357, 9.843], [10.161, 7.436, 12.277], [7.672, 0.173, 7.289], [7.512, 7.88, 11.51], [0.144, 10.117, 7.496], [0.609, 8.67, 5.327], [5.844, 3.1, 6.626], [0.024, 8.908, 8.576], [0.727, 7.261, 6.128], [7.322, 1.73, 5.102], [8.841, 6.908, 11.629], [1.862, 4.198, 15.174], [2.803, 6.917, 10.511], [1.306, 0.767, 5.571], [0.179, 10.134, 5.866], [6.197, 8.374, 10.696], [0.671, 2.4, 7.544], [0.354, 0.508, 14.627], [3.73, 6.478, 6.394], [7.495, 7.1, 5.368], [3.427, 2.354, 10.465], [7.357, 3.101, 6.009], [7.748, 3.626, 16.853], [7.484, 1.927, 18.964], [7.444, 7.083, 22.47], [3.853, 5.528, 17.63], [7.42, 6.623, 15.554], [8.592, 1.833, 22.897], [4.943, 1.822, 19.178], [8.918, 3.584, 21.084], [10.251, 1.752, 19.279], [10.31, 8.822, 19.276], [3.342, 5.329, 22.895], [0.944, 3.58, 20.892], [0.905, 8.832, 22.85], [0.839, 0.026, 18.761], [0.817, 3.375, 18.722], [8.593, 8.831, 22.898], [6.614, 3.722, 18.636], [6.193, 3.585, 20.885], [5.549, 7.042, 15.122], [3.748, 2.222, 17.598], [0.552, 7.01, 18.704], [7.444, 3.583, 22.471], [3.348, 8.836, 22.894], [6.152, 8.834, 22.839], [4.784, 8.835, 21.364], [5.337, 6.107, 13.361], [10.036, 8.833, 21.375], [3.347, 1.833, 22.893], [4.864, 8.854, 19.233], [3.663, 3.583, 21.076], [0.143, 10.091, 16.88], [2.276, 6.643, 17.932], [6.715, 0.738, 16.661], [3.668, 7.084, 21.084], [2.218, 6.418, 13.528], [4.783, 1.835, 21.364], [7.447, 0.082, 22.471], [0.903, 1.834, 22.852], [10.035, 1.834, 21.376], [2.197, 3.582, 22.474], [7.784, 2.133, 15.436], [7.421, 8.954, 18.245], [8.916, 7.086, 21.079], [6.147, 5.334, 22.842], [2.197, 7.083, 22.475], [6.194, 7.082, 20.883], [0.946, 7.086, 20.89], [0.211, 3.884, 16.895], [3.667, 0.086, 21.077], [1.99, 1.598, 18.232], [5.186, 8.921, 14.814], [2.202, 0.083, 22.476], [9.719, 7.012, 17.207], [6.477, 7.233, 18.764], [2.557, 9.392, 18.656], [9.444, 1.482, 16.229], [2.72, 3.926, 18.202], [0.899, 5.337, 22.843], [3.651, 1.57, 15.65], [8.59, 5.336, 22.894], [4.781, 5.333, 21.366], [5.15, 0.211, 15.551], [6.151, 1.836, 22.838], [5.262, 7.062, 17.193], [10.41, 5.206, 19.267], [8.691, 5.412, 16.407], [7.582, 5.601, 18.419], [8.92, 0.083, 21.085], [0.946, 0.082, 20.895], [6.195, 0.082, 20.885], [6.492, 0.299, 18.713], [10.031, 5.336, 21.37], [2.366, 9.598, 12.006], [8.323, 0.933, 13.643], [0.587, 4.423, 15.68], [9.052, 9.164, 14.616], [10.37, 0.553, 15.911], [5.139, 8.978, 11.788], [3.87, 9.493, 18.477], [3.861, 5.8, 15.551], [5.042, 4.838, 13.096], [1.553, 7.185, 11.932], [3.823, 4.231, 13.485], [5.083, 5.441, 19.259], [6.634, 1.279, 12.618], [9.062, 8.728, 16.493], [4.05, 2.284, 13.825], [7.909, 2.854, 11.688], [4.461, 10.395, 17.556], [8.235, 5.509, 12.272]]}, "structure_after_r2SCAN": {"cell_angstrom": [10.5, 10.5, 28.0], "elements": "O O O O Si O Si O O O O O Si O O Si Si Si O Si Si O O O Si O Si O O Si O O O Si O O O O O Si Si O O Si O O O O O Si Si O O O O O O Si Si O Si O O O Si Si O O Si O O Si O O Hf Hf O O O O O O O O O Hf Hf O Hf O Hf Hf Hf Hf O O Hf O Hf O O O O O O O O Hf Hf O Hf Hf Hf O O O Hf O O O O O O Hf O Hf O O O O O O Hf Hf O O O Hf O O O O Hf Hf O O B O B O B O B Mg O O Mg Mg Mg O O O", "tags": "101100001101111010111001000011101101111100010001011101000000111001010010112112121122211212111222212212111212222211222221211211111212212111122212111111111111111111", "positions_angstrom": [[5.456, 7.25, 9.819], [8.443, 6.073, 7.644], [5.958, 4.036, 12.536], [10.201, 5.264, 14.922], [9.724, 2.888, 8.125], [2.887, 0.908, 7.829], [4.263, 3.494, 6.797], [10.034, 6.24, 5.634], [3.897, 10.431, 10.024], [10.351, 10.3, 12.171], [4.219, 4.968, 6.13], [9.282, 6.524, 10.068], [2.909, 1.109, 9.507], [4.519, 4.935, 10.156], [8.014, 3.818, 14.181], [7.697, 0.242, 5.655], [1.073, 10.132, 11.149], [8.454, 5.959, 6.01], [4.604, 0.804, 12.551], [7.616, 4.159, 12.687], [2.888, 5.401, 14.381], [3.634, 6.554, 7.992], [2.22, 6.694, 5.828], [0.75, 9.01, 10.004], [1.938, 1.7, 6.743], [7.77, 4.581, 5.42], [6.352, 8.117, 5.914], [4.83, 7.526, 5.77], [7.594, 4.538, 9.583], [4.014, 10.099, 11.623], [6.018, 2.585, 9.917], [3.028, 2.708, 6.041], [8.922, 8.861, 8.785], [8.845, 5.428, 9.031], [8.655, 2.882, 6.937], [8.797, 2.161, 9.321], [5.187, 3.863, 17.189], [6.157, 1.764, 14.329], [1.435, 0.921, 10.215], [7.592, 2.998, 10.043], [7.491, 9.409, 8.298], [9.236, 10.458, 5.211], [0.541, 7.594, 7.728], [9.728, 10.353, 13.706], [6.641, 9.567, 5.182], [3.904, 3.24, 8.389], [10.012, 4.357, 8.76], [6.687, 9.626, 9.706], [6.643, 8.289, 7.497], [4.024, 6.46, 9.614], [4.56, 3.374, 9.835], [10.186, 7.442, 12.26], [7.672, 0.173, 7.289], [7.538, 7.886, 11.493], [0.144, 10.117, 7.496], [0.609, 8.67, 5.327], [5.844, 3.1, 6.626], [0.024, 8.908, 8.576], [0.727, 7.261, 6.128], [7.322, 1.73, 5.102], [8.869, 6.918, 11.604], [1.932, 4.362, 15.207], [2.832, 6.932, 10.509], [1.306, 0.767, 5.571], [0.179, 10.134, 5.866], [6.219, 8.366, 10.681], [0.671, 2.4, 7.544], [0.512, 0.426, 14.593], [3.73, 6.478, 6.394], [7.495, 7.1, 5.368], [3.446, 2.378, 10.478], [7.357, 3.101, 6.009], [7.848, 3.712, 16.804], [7.583, 2.03, 18.91], [7.59, 7.217, 22.415], [3.948, 5.648, 17.596], [7.505, 6.728, 15.569], [8.738, 1.967, 22.843], [5.036, 1.941, 19.106], [9.064, 3.719, 21.03], [10.401, 1.899, 19.241], [10.456, 8.963, 19.225], [3.488, 5.464, 22.84], [1.09, 3.714, 20.837], [1.051, 8.967, 22.795], [0.954, 0.184, 18.688], [0.924, 3.537, 18.65], [8.74, 8.965, 22.843], [6.703, 3.815, 18.567], [6.339, 3.719, 20.83], [5.656, 7.158, 15.106], [3.83, 2.337, 17.516], [0.655, 7.143, 18.648], [7.591, 3.717, 22.416], [3.494, 8.971, 22.839], [6.298, 8.969, 22.784], [4.93, 8.969, 21.31], [5.442, 6.199, 13.356], [10.182, 8.968, 21.321], [3.493, 1.968, 22.839], [4.999, 9.023, 19.175], [3.81, 3.717, 21.022], [0.11, 10.227, 16.879], [2.396, 6.783, 17.912], [6.931, 0.794, 16.585], [3.814, 7.218, 21.03], [2.295, 6.536, 13.53], [4.93, 1.969, 21.309], [7.593, 0.216, 22.416], [1.049, 1.969, 22.798], [10.181, 1.968, 21.322], [2.343, 3.716, 22.42], [7.979, 2.211, 15.39], [7.55, 9.037, 18.2], [9.063, 7.22, 21.025], [6.293, 5.468, 22.787], [2.343, 7.217, 22.42], [6.34, 7.216, 20.828], [1.092, 7.22, 20.836], [0.242, 4.248, 16.903], [3.813, 0.22, 21.023], [1.964, 1.763, 17.878], [5.368, 9.037, 14.763], [2.348, 0.217, 22.421], [9.833, 7.109, 17.155], [6.598, 7.319, 18.711], [2.705, 9.617, 18.585], [9.768, 1.766, 16.068], [2.838, 4.036, 18.23], [1.046, 5.472, 22.788], [3.863, 1.731, 15.561], [8.736, 5.47, 22.839], [4.927, 5.467, 21.312], [5.322, 0.324, 15.488], [6.297, 1.97, 22.783], [5.349, 7.183, 17.166], [10.529, 5.353, 19.245], [8.812, 5.502, 16.369], [7.692, 5.686, 18.388], [9.066, 0.217, 21.03], [1.092, 0.216, 20.84], [6.341, 0.217, 20.83], [6.615, 0.394, 18.646], [10.177, 5.471, 21.315], [2.437, 9.653, 11.978], [8.522, 0.984, 13.632], [0.635, 4.611, 15.616], [9.104, 9.173, 14.573], [10.525, 0.665, 15.852], [5.161, 8.966, 11.765], [4.02, 9.661, 18.409], [3.956, 5.926, 15.53], [5.096, 4.951, 13.073], [1.574, 7.193, 11.916], [3.883, 4.352, 13.482], [5.197, 5.565, 19.209], [6.842, 1.178, 12.594], [9.1, 8.806, 16.467], [4.292, 2.396, 13.704], [7.891, 2.846, 11.666], [4.623, 10.539, 17.473], [8.267, 5.507, 12.206]]}, "run_times": ["melt and quench of 2 cells with the learned potential PET-MAD, 64 runs (162 atoms): 2,674 to 4,575 s each on 4 vCPUs (AMD EPYC, Intel Xeon).", "r²SCAN relaxation, 128 runs (162 atoms): 99 to 1,332 s each on 16 vCPUs (AMD EPYC, Intel Xeon).", "HSE06 single point, 4 runs (162 atoms): 365 to 832 s each on 16 vCPUs (AMD EPYC, Intel Xeon)."]}